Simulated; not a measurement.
{"formula": "CsNiHfS3", "space_group": "P-1", "property": "effective masses", "method": {"name": "r²SCAN without spin–orbit coupling or phonons, as the bare bands' conductivity masses, averaged over each edge's carriers at 300 K", "program": "The DFT code and BoltzTraP2 26.3.1"}, "notes": ["A carrier's mass is the harmonic mean over directions.", "The distance to the next band is the least at one k-point, among the states within 0.1 eV of the edge.", "The moments are held in their order, which a real crystal may have lost at 300 K. Another order, even of nearly the same energy, can halve or double a heavy mass.", "Values are capped at 50 mₑ. A heavier mass is only rough, and the interpolation's noise can make it far too light.", "The remaining notes are on the crystal's structure and ground state.", "r²SCAN's large moments can open a gap in a chalcogenide or pnictide of Fe, Co or Ni that is really a metal, as FeSe is, though a real gap may also be over twice as wide.", "r²SCAN can choose the wrong magnetic order, or give one to a crystal that really has none."], "caution": "Some of these results are doubtful; see the notes after them.", "values": {"electron_mass_mₑ": 3.8, "electron_masses_by_direction_mₑ": {"at 31° from [11−1]": 2.1, "at 24° from [1−11]": 3.8, "at 18° from b": 18}, "electron_density_of_states_mass_mₑ": 3.6, "effective_density_of_conduction_states_at_300_K_per_cm3": 1.7e+20, "distance_to_the_next_conduction_band_of_its_spin_eV": 0.03, "hole_mass_mₑ": 2.1, "hole_masses_by_direction_mₑ": {"at 7° from [11−1]": 0.97, "at 13° from the normal to the bc plane": 2.6, "at 3° from [011]": "over 50"}, "hole_density_of_states_mass_mₑ": 4.6, "effective_density_of_valence_states_at_300_K_per_cm3": 2.5e+20, "distance_to_the_next_valence_band_of_its_spin_eV": 0.06}, "structure": {"cell": {"a": 3.727, "b": 9.114, "c": 9.594, "alpha": 63.87, "beta": 89.81, "gamma": 89.65}, "sites": [["Cs", "2i", 0.2431, 0.2706, 0.2556], ["Ni", "2i", 0.2199, 0.42, 0.5921], ["Hf", "2i", 0.2461, 0.8139, 0.1622], ["S", "2i", 0.2519, 0.3689, 0.8513], ["S", "2i", 0.2526, 0.9798, 0.8577], ["S", "2i", 0.2678, 0.7037, 0.4494]], "relaxed_in": "r²SCAN", "starting_structure": "a calculated one from the Alexandria database"}, "ground_state": {"method": "r²SCAN", "program": "dft", "energy_above_hull_meV_per_atom": 0, "magnetic_order": "antiferromagnetic"}, "notes_on_the_results": {"notes": ["Holes: 0.97 mₑ at 7° from [11−1], 2.64 at 13° from the normal to the bc plane and 150 at 3° from [011], with a harmonic mean of 2.12. Their density-of-states mass, with all bands and valleys, is 4.61 mₑ. At the edge's own wavevector, the next band of its spin lies 0.23 eV lower. Among the states within 0.1 eV of the edge, that vertical distance falls to about 0.06 eV.", "The gap of these bands, 0.53 eV, is well under HSE06's, 1.55, but HSE06 can overstate the gaps of such compounds, so either may be the nearer.", "The real crystal may be a metal, without these band edges.", "The magnetic cell is twice as large as the crystal's primitive cell. That folds the bands, so the next band can be the same one, brought from another wavevector.", "The remaining notes are on the crystal's structure and ground state.", "The crystal's relaxation began in space group P2_1/m with 12 atoms in the primitive cell, and didn't keep that symmetry.", "Against the structure on which the magnetic orders were first compared, the lowest one's relaxation shifts atoms by up to 0.11 Å."], "on_the_method": {"known_error": "We have no test on magnets or on bands as narrow as its electrons', whose masses depend strongly on the functional, and whose real carriers often hop as small polarons."}}, "run_times": {"this_property": ["r²SCAN single point with band energies, 6 runs (24 atoms, 72 k-points, spin-polarised): from 26 s (bands at 1 k-point) to 3.1 min (bands at 320 k-points) on 16 vCPUs (AMD EPYC), summing to 10 min.", "BoltzTraP2, band interpolation and Boltzmann transport (24 atoms, 14 bands, 572 irreducible k-points): 6 s on 4 vCPUs (AMD EPYC).", "Together these used 2.8 vCPU-hours."]}}